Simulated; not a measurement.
{"formula": "Ti12Ga3Sn", "space_group": "Pmmm", "property": "orbital make-up of the electronic states", "method": {"name": "r²SCAN, with Löwdin's projections of the states", "program": "our DFT code", "known_error": "In our tests on 61 crystals, our DFT code and VASP agreed within 0.05 eV on a centre and 1 point on a share nine times in ten, but another choice of orbitals often changes a share by 10 to 60% of itself, and typically moves a centre by 0.1 eV, or by 0.3 for an early metal's d and 0.7 for a metal's p."}, "notes": ["Our DFT code projects the states on free atoms' orbitals, made orthogonal by Löwdin's method, and our own script averages over energy, so counts and shares are approximate.", "A shell's centre is the mean energy of the middle 80% of its filled states, over all its element's atoms, and its marks are the means around their 10% and 90% points. Its count includes its share of the bonds, so a formally empty shell has one too.", "Energies are from the Fermi level, and states are counted down to −17 eV. A shell may have gaps between its marks, so its centre is a mean and needn't be a level. Weight in a distant band can pull a mark far out, and the centre too.", "Densities of states are of both spins, and are converged to about 5%, except beside narrow peaks and in dips. Those at the Fermi level are averaged over about 0.1 eV, so beside a steep edge they take in its tail.", "The rest of the states lies in shells that aren't named, such as most elements' outer s, or in no orbital, as between the atoms. Most metals' empty p shells aren't projected on, so their neighbours' counts and shares take in part of that weight.", "These states are calculated without spin–orbit coupling, which would split Sn 5p.", "The remaining notes are on the crystal's structure and ground state.", "r²SCAN can give a metal moments that are too large, or that the real one lacks, and can choose the wrong order."], "caution": "The crystal's structure or ground state is in some doubt; see the notes after the results.", "structure": {"cell": {"a": 5.119, "b": 5.112, "c": 10.219}, "sites": [["Ti", "2i", 0.2487, 0, 0], ["Ti", "2j", 0.2426, 0, 0.5], ["Ti", "2r", 0, 0.5, 0.1221], ["Ti", "2r", 0, 0.5, 0.3691], ["Ti", "4v", 0.5, 0.248, 0.2433], ["Ga", "1f", 0.5, 0.5, 0], ["Ga", "2q", 0, 0, 0.2498], ["Sn", "1h", 0.5, 0.5, 0.5]], "relaxed_in": "r²SCAN", "starting_structure": "a calculated one from the Alexandria database"}, "values": {"filled_shells": {"Ti 3d": {"electrons_per_atom": 2.9, "centre_eV": -1.31, "lower_mark_eV": -3.3, "upper_mark_eV": -0.3}, "Ga 4s": {"electrons_per_atom": 1.2, "centre_eV": -6.98, "lower_mark_eV": -7.7, "upper_mark_eV": -4.6}, "Ga 4p": {"electrons_per_atom": 2.8, "centre_eV": -2.48, "lower_mark_eV": -4.2, "upper_mark_eV": -1.0}, "Sn 5s": {"electrons_per_atom": 1.3, "centre_eV": -8.49, "lower_mark_eV": -9.1, "upper_mark_eV": -5.6}, "Sn 5p": {"electrons_per_atom": 3.3, "centre_eV": -3.22, "lower_mark_eV": -4.5, "upper_mark_eV": -1.4}}, "states_at_the_fermi_level_per_eV_per_atom": 1.03, "mean_states_per_eV_per_atom_in_ranges_from_the_fermi_level": {"−1.5 to 0 eV": 1.12, "−0.3 to 0 eV": 0.88, "0 to 0.3 eV": 1.31, "0 to 1.5 eV": 0.99}, "shares_at_the_fermi_level_percent": {"Ti 3d": 85, "Ga 4p": 5, "Sn 5p": 2, "the rest": 8}, "states_at_the_fermi_level_per_eV_per_atom_of_its_element": {"Ti 3d": 1.17, "Ga 4s": 0.018, "Ga 4p": 0.26, "Sn 5s": 0.016, "Sn 5p": 0.25}}, "ground_state": {"method": "r²SCAN", "program": "our DFT code", "energy_above_hull_meV_per_atom": 21, "magnetic_order": "antiferromagnetic", "kind_of_order_is_decided_in_this_method": false}, "notes_on_the_results": {"notes": ["Within 1.5 eV of the Fermi level the density of states, per eV and atom and averaged over about 0.1 eV, is highest (1.52) at +0.50 eV. It stays above half of that from −1.78 to +0.88 eV, which reaches beyond those 1.5 eV. Within 1.5 eV of the Fermi level it is lowest (0.41) at +1.05 eV.", "The remaining notes are on the crystal's structure and ground state.", "The magnetic order is undecided, since the lowest states are too close to rank with confidence."]}, "run_times": {"this_property": ["Our DFT code, r²SCAN single point with density of states (32 atoms, 112 k-points, 637-point k-mesh for the density of states, spin-polarised): 13 min on 16 vCPUs (Intel Xeon)."]}}